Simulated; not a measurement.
{"formula": "Ge", "space_group": "Fd-3m", "property": "point defect", "of": {"defect": "H on Ge's site"}, "method": {"name": "r²SCAN supercell at one k-point, searched from several starting structures in PBEsol, corrected for its size, and set against HSE06's band edges, with the energies of the states that are stable or nearly so from a larger supercell of 128 atoms", "program": "VASP 6.6.1, with our DFT code for the band edges and the permittivity, and pydefect 0.10.1 for the correction", "known_error": "This sort of defect wasn't checked systematically, but donors' levels deeper than 0.1 eV were 0.4 eV from measured ones on average, and anion vacancies' 0.6 eV; formation energies were 0.5 eV off for Schottky and Frenkel pairs, nearly all in halides, and a like calculation of neutral oxygen vacancies was 0.8 eV off; those tests had no larger supercell. This method failed a later check on impurities in Ge, which was that check's only host with a gap under 1 eV. It missed 7 of 21 measured levels, and we allowed at most a fifth. With each missed one put at a band edge, it was off by 24% of the gap on average, and a guess of mid-gap by 23%. That leaves out 9 more, which it hadn't settled or hadn't been run for."}, "notes": ["H₂ is taken as no richer than at 1000 K and 1 bar, and all else is at 0 K."], "caution": "Some of these results are doubtful; see the notes after them.", "structure": {"origin_choice": 2, "cell": {"a": 5.673}, "sites": [["Ge", "8a", 0.125, 0.125, 0.125]], "relaxed_in": "r²SCAN", "starting_structure": "a measured one from the Crystallography Open Database"}, "values": {"host_band_gap_eV": 0.77, "stable_charges": [0, -1, -2, -3], "further_charges_may_be_stable": true, "transition_levels": [{"charges": "0/-1", "above_valence_band_eV": 0.12, "below_conduction_band_eV": 0.64, "kind": "probably a shallow acceptor"}, {"charges": "-1/-2", "above_valence_band_eV": 0.31, "below_conduction_band_eV": 0.46}, {"charges": "-2/-3", "above_valence_band_eV": 0.58, "below_conduction_band_eV": 0.18}], "formation_energy_with_fermi_level_at_valence_band_top_eV": {"0": 3.39, "-1": 3.51, "-2": 3.82, "-3": 4.41}, "formation_energy_with_fermi_level_in_mid_gap_eV": 3.06, "growth_for_these_energies": {"favours_the_defect": "most", "chemical_potentials_from_elements_at_0_K_eV": {"H": -0.71, "Ge": 0.0}, "in_equilibrium_with": ["elemental Ge", "H₂ gas at 1000 K and 1 bar"]}, "unpaired_electrons": {"0": 1, "-1": 0, "-2": 1, "-3": 0}}, "ground_state": {"method": "r²SCAN", "program": "our DFT code", "energy_above_hull_meV_per_atom": 0, "magnetic_order": "none"}, "notes_on_the_results": {"notes": ["Charges from +1 to −3 were calculated, in a supercell of 54 atoms whose images lie 12.0 Å apart. There, at one mean-value k-point, away from Γ, VASP relaxed 19 defect structures with PBEsol, and then, with r²SCAN, the best at each charge that the defect held. A relaxation stops, often at its first step in the second functional, once it is predicted to gain under 4 meV more in the first or 8 meV in the second, and that gain is counted. One that runs out of steps may have up to 50 meV left. The size correction (after Kumagai and Oba) uses a static permittivity of 17.5. Across a direct gap of only 0.37 eV that permittivity may be too large, and so the correction too small.", "Aligned by the mean electrostatic potential, HSE06's valence-band top lies 0.12 eV below r²SCAN's, and its conduction-band bottom 0.24 eV above r²SCAN's, whose gap is 0.41 eV with the supercell's settings. Unless it is said below, a deep level stays put while those edges move, so its depth changes by that edge's shift.", "With r²SCAN, VASP also relaxed the states that are stable or nearly so in a larger supercell, of 128 atoms whose images lie 16.0 Å apart, and corrected them likewise. That changed their energies by +0.18 eV at +1, +0.17 eV at 0, +0.22 eV at −1, +0.11 eV at −2 and +0.19 eV at −3. The results include those changes, while the structures, the relaxation that follows a capture and any other state's energy are the first cell's. Counting from the valence-band top, the first cell alone gave (0/−1) at 0.08 eV; (−1/−2) at 0.41 eV; (−2/−3) at 0.50 eV. A still larger cell might move (−1/−2) and the formation energy by up to as much again, either way.", "At a charge of 0 and −1 the hole has a wide orbital made of the band's own states, so that hole's energy is counted from the valence-band top, and moves with it from r²SCAN to HSE06.", "At a charge of 0, with one unpaired electron and 53% of the atoms' spin on three Ge, it has 2 Ge at 1.57 to 2.40 Å, where Ge had 4 Ge at 2.46 Å (of which 2 Ge are now 2.97 Å away), and lies 1.0 Å off the site. At a charge of −1, it has 2 Ge at 1.59 to 2.17 Å, where Ge had 4 Ge at 2.46 Å (of which 2 Ge are now 2.90 Å away), and lies 1.1 Å off the site. At a charge of −2, with one unpaired electron and 37% of the atoms' spin on two Ge, it has 2 Ge at 1.59 to 2.15 Å, where Ge had 4 Ge at 2.46 Å (of which 2 Ge are now 2.83 Å away), and lies 1.1 Å off the site. At a charge of −3, it has 3 Ge at 1.56 to 2.63 Å, where Ge had 4 Ge at 2.46 Å (of which 1 Ge is now 2.82 Å away), and lies 1.2 Å off the site.", "These energies put the crystal 1 meV per atom above its competing phases of other formulas, which is within the functional's error, so it is taken as level with them, which narrows the chemical potentials' range or fixes them.", "The following capture's numbers are only for information, and aren't settled, since a carrier has a wide orbital, which so small a cell confines. At a charge of −1 the defect can capture an electron from the conduction-band bottom, which frees 0.45 eV. The atoms then move, by 1.4 amu^½ Å in mass-weighted distance, and give 0.09 eV to phonons, so the emission peaks at 0.36 eV. They relax too little within the cell for the phonons' energy to be told from noise, but by a classical estimate the band is 0.16 eV wide at half its height at 300 K. As it came, that energy is 32 meV, for a Huang–Rhys factor of 2.9, which is only for information. The two states' parabolas cross 0.37 eV up, which is the classical barrier to capture without light. Any error in HSE06's gap passes into these energies.", "That near the conduction-band bottom, and at so high a charge, (−2/−3) may not lie in the gap at all, given the error of the correction for the cell's size.", "The charge +1 would be stable if its energy weren't taken to move with the valence-band top from r²SCAN to HSE06. In our runs HSE06 gave about two thirds of such defects a positive charge, so any level near that band may be wrong, and +1 may be stable.", "With the Fermi level at the valence-band top, the formation energy is 3.45 eV at a charge of +1. By these runs that charge is never stable, and in a larger cell the defect may not keep it.", "The level (0/−1) is probably shallow, since nearly all of its depth is the correction for the cell's size. The level (−2/−3) lies inside r²SCAN's own conduction band, and would leave the gap if it moved with that edge to HSE06's. The charge −1 is stable by only 0.09 eV, which is within this method's error, so it may not be stable at all. Only the nearest neighbours are listed, so longer bonds may be left out.", "The functionals r²SCAN, HSE06 and DD-RSH-CAM agree that this defect can turn negative (an acceptor level), but not on its charges: in r²SCAN and DD-RSH-CAM it is stable at a charge of 0, −1, −2 and −3; in HSE06 at 0, −1 and −3. A level counts here however deep it is, and needn't dope the crystal. Further charges may be stable in each. Of the levels that can be compared, (−1/−2) differs most: r²SCAN and DD-RSH-CAM put it 40% and 90% of the way up their gaps, and differ by 50% of the gap. Levels that aren't settled in HSE06 or DD-RSH-CAM are left out of this comparison, and the functionals may differ more on those. These results aren't independent: each hybrid starts from r²SCAN's structures and spins and tries no other charge, and r²SCAN takes HSE06's band edges.", "Across a series of dopants on Ge's site in this crystal, r²SCAN, HSE06 and DD-RSH-CAM mostly agree on the trend of the levels that all three give as values. Among 17 dopants, 51 pairs of those levels have the same charges and lie at least 5% of the gap apart in some functional, and all three put 48 of these pairs in the same order. That leaves out any level that one of them doesn't settle, on which they may agree less. On whether a dopant can turn positive, negative, both or neither anywhere in the gap, they agree for 21 of the 24 whose stable charges all three give.", "The remaining notes are on the crystal's structure and ground state.", "In r²SCAN, a gap as narrow as this crystal's is often half the real one, or less."]}, "run_times": {"this_property": ["Our DFT code, r²SCAN single point (2 atoms, 6×6×6 k-mesh): 4 s on 4 vCPUs (Intel Xeon).", "Our DFT code, HSE06 single point with band energies (2 atoms, 7×7×7 k-mesh, bands at 3 k-points): 10 s on 16 vCPUs (AMD EPYC).", "Our DFT code, r²SCAN single point with band energies (2 atoms, 7×7×7 k-mesh, bands at 4 k-points): 5 s on 4 vCPUs (Intel Xeon).", "Our DFT code, r²SCAN DFPT Γ-point phonons, permittivity and Born charges with their ground state (2 atoms, 9×9×9 k-mesh, further k-points of its own for the field's response): 20 s on 4 vCPUs (Intel Xeon).", "pydefect, finite-size charge corrections, 26 runs: 1 to 3 s each on 4 vCPUs (AMD EPYC), summing to 50 s.", "Its runs, timed or not, include those on the perfect crystal, and any on an element, but not those behind its hull of competing phases."]}}